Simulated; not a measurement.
{"formula": "IrPd2Zn3Ga3", "space_group": "P-62m", "property": "orbital make-up of the electronic states", "method": {"name": "r²SCAN, with Löwdin's projections of the states", "program": "our DFT code", "known_error": "In our tests on 61 crystals, our DFT code and VASP agreed within 0.05 eV on a centre and 1 point on a share nine times in ten, but another choice of orbitals often changes a share by 10 to 60% of itself, and typically moves a centre by 0.1 eV, or by 0.3 for an early metal's d and 0.7 for a metal's p."}, "notes": ["Our DFT code projects the states on free atoms' orbitals, made orthogonal by Löwdin's method, and our own script averages over energy, so counts and shares are approximate.", "A shell's centre is the mean energy of the middle 80% of its filled states, over all its element's atoms, and its marks are the means around their 10% and 90% points. Its count includes its share of the bonds, so a formally empty shell has one too.", "In our tests against measurement (in arXiv:1505.05245 and arXiv:2007.11150), r²SCAN put the d states of Zn and Cd 1.6 to 3.2 eV too high.", "Energies are from the Fermi level, and states are counted down to −12 eV, or −17 for Zn 3d, Ga 4s and Ga 4p. A shell may have gaps between its marks, so its centre is a mean and needn't be a level. Weight in a distant band can pull a mark far out, and the centre too.", "Densities of states are of both spins, and are converged to about 5%, except beside narrow peaks and in dips. Those at the Fermi level are averaged over about 0.1 eV, so beside a steep edge they take in its tail.", "The rest of the states lies in shells that aren't named, such as most elements' outer s, or in no orbital, as between the atoms. Most metals' empty p shells aren't projected on, so their neighbours' counts and shares take in part of that weight.", "These states are calculated without spin–orbit coupling, which would split Ir 5d."], "values": {"filled_shells": {"Ir 5d": {"electrons_per_atom": 8.1, "centre_eV": -3.22, "lower_mark_eV": -5.8, "upper_mark_eV": -1.5}, "Pd 4d": {"electrons_per_atom": 9.4, "centre_eV": -3.48, "lower_mark_eV": -5.4, "upper_mark_eV": -2.1}, "Zn 3d": {"electrons_per_atom": 10.0, "centre_eV": -7.53, "lower_mark_eV": -7.9, "upper_mark_eV": -7.0}, "Ga 4s": {"electrons_per_atom": 1.3, "centre_eV": -6.91, "lower_mark_eV": -9.8, "upper_mark_eV": -1.6}, "Ga 4p": {"electrons_per_atom": 2.5, "centre_eV": -4.07, "lower_mark_eV": -8.2, "upper_mark_eV": -0.6}}, "states_at_the_fermi_level_per_eV_per_atom": 0.27, "mean_states_per_eV_per_atom_in_ranges_from_the_fermi_level": {"−1.5 to 0 eV": 0.36, "−0.3 to 0 eV": 0.36, "0 to 0.3 eV": 0.24, "0 to 1.5 eV": 0.27}, "shares_at_the_fermi_level_percent": {"Ga 4p": 36, "Ir 5d": 16, "Pd 4d": 13, "Ga 4s": 8, "Zn 3d": 1, "the rest": 27}, "states_at_the_fermi_level_per_eV_per_atom_of_its_element": {"Ir 5d": 0.39, "Pd 4d": 0.16, "Zn 3d": 0.009, "Ga 4s": 0.063, "Ga 4p": 0.3}}, "structure": {"cell": {"a": 7.127, "c": 3.03}, "sites": [["Ir", "1a", 0, 0, 0], ["Pd", "2d", "1/3", "2/3", 0.5], ["Zn", "3f", 0.3826, 0, 0], ["Ga", "3g", 0.7136, 0, 0.5]], "relaxed_in": "r²SCAN", "starting_structure": "a calculated one from the Alexandria database"}, "ground_state": {"method": "r²SCAN", "program": "our DFT code", "energy_above_hull_meV_per_atom": 96, "magnetic_order": "none"}, "notes_on_the_results": {"notes": ["Within 1.5 eV of the Fermi level the density of states, per eV and atom and averaged over about 0.1 eV, is highest (0.45) at −0.45 eV. Within 1.5 eV of the Fermi level it is lowest (0.19) at +0.95 eV."]}, "run_times": {"this_property": ["Our DFT code, r²SCAN single point with density of states (9 atoms, 432 k-points, 2,662-point k-mesh for the density of states): 21 s on 16 vCPUs (AMD EPYC)."]}}